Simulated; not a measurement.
{"formula": "Ni4BiSb12", "space_group": "Im-3", "property": "Bader charges", "method": {"name": "r²SCAN, with Bader's analysis of the density", "program": "our DFT code", "known_error": "In our tests on over 100 crystals, our DFT code's and VASP's mean charges of an element differed by 0.01 e in the median, and by about 0.3 e at most, in perchlorates, where our DFT code's match a calculation with all the electrons."}, "notes": ["A Bader charge is not an oxidation state: in a salt it's usually smaller, and in an alloy it also counts how the atoms share the space.", "Our own script averages the atoms' charges, and gives any maximum of the density on a bond between two like atoms of a non-metal or metalloid to those atoms.", "Electrons between the atoms, as in an electride, count as an atom's unless the density has a maximum there.", "The values leave out spin–orbit coupling."], "structure": {"cell": {"a": 9.26}, "sites": [["Ni", "8c", 0.25, 0.25, 0.25], ["Bi", "2a", 0, 0, 0], ["Sb", "24g", 0, 0.1574, 0.3345]], "relaxed_in": "r²SCAN", "starting_structure": "a calculated one from the Alexandria database"}, "values": {"mean_charges_e": {"Ni": -0.21, "Bi": 0.13, "Sb": 0.06}, "mean_basin_volumes_Å3": {"Ni": 13.9, "Bi": 28.1, "Sb": 26.1}}, "ground_state": {"method": "r²SCAN", "program": "our DFT code", "energy_above_hull_meV_per_atom": 81, "magnetic_order": "none"}, "run_times": {"this_property": ["Our DFT code, r²SCAN single point with Bader charges (17 atoms, 6×6×6 k-mesh): 69 s on 4 vCPUs (Intel Xeon)."]}}